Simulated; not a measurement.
{"formula": "ScCu4Sn", "space_group": "F-43m", "property": "phonon-limited electrical resistivity", "method": {"name": "An attempt at harmonic phonons and their coupling to the electrons by linear response in PBEsol, with spin–orbit coupling, and then at the Boltzmann equation, whose result our own script scales to the converged plasma energy", "program": "dft"}, "notes": ["The second relaxation has no spin–orbit coupling.", "It's in PBEsol since we don't run r²SCAN's linear response with spin–orbit coupling."], "caution": "Some of these results are doubtful; see the notes after them.", "values": {"resistivity_300K_microohm_cm": null}, "structure": {"cell": {"a": 7.041}, "sites": [["Sc", "4a", 0, 0, 0], ["Cu", "16e", 0.6255, 0.6255, 0.6255], ["Sn", "4c", 0.25, 0.25, 0.25]], "relaxed_in": "r²SCAN", "starting_structure": "a calculated one from the Materials Project"}, "ground_state": {"method": "r²SCAN", "program": "dft", "energy_above_hull_meV_per_atom": 98, "magnetic_order": "none"}, "notes_on_the_results": {"notes": ["No value is given. Its phonons are real at the calculated wavevectors but come out imaginary between them, as they do in a crystal that is nearly unstable, or on a mesh that is too coarse. One such is 0.9i meV, which may be a real instability or the interpolation's fault. There were 3 runs, in which the phonons' mesh, the k-points and the Fermi surface's mesh stood for supercells of the following widths. At 12, 36 and 97 Å, some phonons came out imaginary between the calculated wavevectors, and λ was 1.37. At 15, 45 and 109 Å, some phonons came out imaginary between the calculated wavevectors, and λ was 1.35. At 20, 40 and 109 Å, some phonons came out imaginary between the calculated wavevectors. No larger mesh was tried, by our limits on a calculation's memory and time. The last run that gave numbers is the one at 15, 45 and 109 Å.", "The run's numbers follow all the same. They may be far off.", "The DFT code relaxed the crystal again in PBEsol, where its volume is 1.6% smaller. Linear response gave its harmonic phonons and their coupling to the electrons, with spin–orbit coupling, on a mesh that stands for a supercell 15 Å wide. The electrons' smearing of 0.4 eV, with which the phonons were calculated, can hide a weak charge-density wave. For the sums over the Fermi surface, the phonons and their coupling were interpolated onto a much denser mesh.", "By the Boltzmann equation, phonons give a perfect crystal 92.7 μΩ cm at 300 K.", "Carriers, in PBEsol: a plasma energy of 4.02 eV, 0.69 states per eV per atom at the Fermi level, and a root mean square speed of 0.36 × 10⁶ m/s. The density of states is averaged over much less than 0.1 eV, and a mean over that range differs from it.", "Scattering: λ = 1.35, and λ_tr = 1.43 with each collision counted by how much it turns the current. Half of λ_tr comes from phonons under 6.0 meV. The lifetime, by Drude's formula, is 3.26 fs.", "In μΩ cm, the resistivity is 1207 λ_tr over the square of the plasma energy in eV, times 0.99 for how fully 300 K excites the phonons, and times 0.88 for the rest: the current favours the states that scatter least, and the bands change within kT of the Fermi level. With only the temperature and the phonons' excitation changed, as in Ziman's formula, it rises by 0.343% per K at 300 K, and falls to 20.3 μΩ cm at 77 K, where that formula errs high. Half of the resistivity at 77 K comes from phonons under 5.5 meV.", "The mean free path, weighted by the current, is 1.40 nm. That is so short that a real crystal's resistivity would begin to saturate, below this value. A square wire 8 nm wide along an edge of the cubic cell would have 105 μΩ cm, if its walls scatter every electron diffusely. Wires in other directions may differ: in our two tests on cubic metals, they gave up to 7% more in NiAl, and about twice as much in ReO₃.", "By Drude's formula, the resistivity is scaled from the plasma energy on the Fermi surface's mesh to the converged one. The mean free path isn't scaled, and its change with the mesh isn't given. With an eighth of the points on the mesh for the Fermi surface, the resistivity comes out 1% lower, and the wire's differs by 1%. The density of states on the mesh for the Fermi surface is 7% above the converged one, so λ is probably about as much too high. The figure that is given for the states at the Fermi level is the converged one, and not the mesh's. These numbers are from the run at 15, 45 and 109 Å. The usual correction of the interpolated phonons, from a finer mesh of k-points, couldn't be had, so they are interpolated plainly, which can put λ a fifth or more off.", "Its λ is over 1.3, and one so large is often overstated. In our test, three compounds with one got about two to three times the λ that measurements give. The resistivity rises with λ. Spin fluctuations are left out, and if they are strong here they would add to the resistivity."], "on_the_method": {"known_error": "In our tests on 16 heavy metals it gave 0.6 to 1.3 times the measured resistivities, and typically 0.85 times. Those runs had passed the checks that this one failed."}}, "run_times": {"this_property": ["PBEsol single point, 2 runs (6 atoms): 5 s (5×5×5 k-mesh) and 8 s (1,024 k-points) on 4 vCPUs (AMD EPYC).", "PBEsol relaxation (6 atoms, 432 k-points, 6 steps): 8 s on 4 vCPUs (AMD EPYC).", "PBEsol+SOC DFPT electron–phonon coupling with its ground state, Boltzmann resistivity and Eliashberg equations, 2 runs (6 atoms): 12 min (9×9×9 k-mesh, 3×3×3 q-mesh, 22×22×22 fine k- and q-mesh) and 28 min (432 k-points, 16-point q-mesh, 8,192-point fine k- and q-mesh) on 60 vCPUs (Intel Xeon).", "PBEsol+SOC DFPT electron–phonon coupling with its ground state, Boltzmann resistivity and Eliashberg equations, completed despite an imaginary phonon (6 atoms, 8×8×8 k-mesh, 4×4×4 q-mesh, 22×22×22 fine k- and q-mesh): 16 min on 60 vCPUs (Intel Xeon).", "Together these used 57 vCPU-hours."]}}